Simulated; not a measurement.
{"formula": "MgHfCoPt", "space_group": "F-43m", "property": "relaxed structure and formation energy", "method": {"name": "r²SCAN", "program": "dft", "known_error": "On magnetic metals in our tests, it missed measured formation enthalpies by 0.08 eV per atom and volumes by 2% on average. Its competing phases and elements may have used any of our builds. Put on one zero, their energies agreed within 0.13 meV per atom in nine of ten, but about one magnetic run in fifty ended in another state."}, "notes": ["A learned potential took the relaxation's first steps, and DFT finished it. No distortion of lower symmetry was looked for, except any that an order of spins or orbitals brings, so the crystal may be unstable against one.", "The values with spin–orbit coupling rest on a further run, with no atom moved and the spins started along c. All the others leave it out.", "The hull is built from a list of measured and predicted phases of these elements, in the same method. Most of those were relaxed by a learned potential and then loosely by DFT, which in a few left the potential's cell as it was.", "In our tests the cohesive energies of 22 transition metals missed by 0.4 eV per atom on average, and a compound carries its elements' errors in proportion.", "The states at the Fermi level are averaged over about 0.1 eV.", "Our list of phases has no other structure of this formula, so none was compared.", "r²SCAN puts the magnetic metals Cr, Fe and Co too low in energy beside many of their compounds, so one that has been made can seem unstable, most of all where that element is among its competing phases. In our tests, the formation energies of CoSb, Co₂P, Zr₂Co, HfCo₂, FeGe, FeSi and Cr₃Si lay about 0.1 to 0.2 eV per atom above measured ones, but those of Pt's alloys with Cr or Fe (CrPt₃, FePt, FePt₃ and Fe₃Pt) lay about as far below.", "r²SCAN can give a metal moments that are too large, or that the real one lacks, and can choose the wrong order."], "structure": {"cell": {"a": 6.345}, "sites": [["Mg", "4a", 0, 0, 0], ["Hf", "4b", 0.5, 0.5, 0.5], ["Co", "4c", 0.25, 0.25, 0.25], ["Pt", "4d", 0.75, 0.75, 0.75]], "relaxed_in": "r²SCAN", "before_relaxation": {"source": "a calculated one from the Alexandria database", "space_group": "F-43m", "cell": {"a": 6.353}, "sites": [["Mg", "4a", 0, 0, 0], ["Hf", "4b", 0.5, 0.5, 0.5], ["Co", "4c", 0.25, 0.25, 0.25], ["Pt", "4d", 0.75, 0.75, 0.75]]}}, "values": {"formation_energy_eV_per_atom": -0.679, "energy_above_hull_meV_per_atom": 15, "cohesive_energy_eV_per_atom": 5.3, "band_gap_eV": 0.0, "states_at_fermi_level_per_eV_per_atom": 0.31, "unenhanced_sommerfeld_coefficient_mJ_per_K2_per_mol_of_atoms": 0.72, "density_g_per_cm3": 11.88, "volume_Å3_per_atom": 15.97, "magnetic_order": "antiferromagnetic", "kind_of_order_is_decided_in_this_method": true, "net_moment_μB_per_formula_unit": 0.0, "formation_energy_with_spin_orbit_eV_per_atom": -0.679, "band_gap_with_spin_orbit_eV": 0.0, "states_at_fermi_level_with_spin_orbit_per_eV_per_atom": 0.31, "dimensions_of_bonding": 3, "is_polar": false, "nearest_neighbours_Å": {"Hf–Co": 2.75, "Mg–Co": 2.75, "Mg–Pt": 2.75}, "neighbours": {"Mg": "4 Co at 2.75 Å, 4 Pt at 2.75 Å and 6 Hf at 3.17 Å", "Hf": "4 Co at 2.75 Å, 4 Pt at 2.75 Å and 6 Mg at 3.17 Å", "Co": "4 Hf at 2.75 Å, 4 Mg at 2.75 Å and 6 Pt at 3.17 Å", "Pt": "4 Mg at 2.75 Å, 4 Hf at 2.75 Å and 6 Co at 3.17 Å"}, "lowest_mixture_of_other_formulas": [{"formula": "Mg2Pt", "space_group": "I4/mcm", "share_of_atoms": 0.375, "formation_energy_eV_per_atom": -0.739, "structure_is_from": "the Materials Project"}, {"formula": "HfPt", "space_group": "Cmcm", "share_of_atoms": 0.25, "formation_energy_eV_per_atom": -1.221, "structure_is_from": "the Materials Project"}, {"formula": "Hf6Co23", "space_group": "Fm-3m", "share_of_atoms": 0.213, "formation_energy_eV_per_atom": -0.211, "structure_is_from": "the Materials Project"}, {"formula": "HfCo", "space_group": "Pm-3m", "share_of_atoms": 0.162, "formation_energy_eV_per_atom": -0.412, "structure_is_from": "the Materials Project"}], "energy_above_that_mixture_meV_per_atom": 15}, "notes_on_the_results": {"notes": ["The formation energy is relative to hcp Mg, hcp Hf, ferromagnetic fcc Co (lower in r²SCAN than its usual form) and fcc Pt."]}, "run_times": {"relaxation_and_ground_state": ["The learned potential PET-OMat, first guess at the structure, which DFT may not use (4 atoms): 9 s on 4 vCPUs (AMD EPYC).", "r²SCAN single point, 6 runs: from 5 s (4 atoms, 8×8×8 k-mesh, light settings) to 38 s (16 atoms, 128 k-points, spin-polarised, light settings) on 4 vCPUs (AMD EPYC), summing to 93 s.", "r²SCAN single point (8 atoms, 1,728 k-points, spin-polarised): 33 s on 16 vCPUs (AMD EPYC).", "r²SCAN relaxation (4 atoms, 9×9×9 k-mesh, spin-polarised, 4 steps): 14 s on 4 vCPUs (AMD EPYC).", "r²SCAN relaxation, 2 runs (4 atoms, spin-polarised, 4 steps): 16 s (3,456 k-points) and 18 s (15×15×15 k-mesh) on 16 vCPUs (AMD EPYC).", "r²SCAN single point with band energies (8 atoms, 1,728 k-points, bands at 186 k-points, spin-polarised): 40 s on 16 vCPUs (AMD EPYC).", "r²SCAN single point with density of states (8 atoms, 245 k-points, 1,960-point k-mesh for the density of states, spin-polarised): 22 s on 16 vCPUs (AMD EPYC).", "r²SCAN+SOC single point with density of states (8 atoms, 245 k-points, 1,960-point k-mesh for the density of states): 35 s on 16 vCPUs (AMD EPYC).", "Together these used 51 vCPU-minutes."]}}